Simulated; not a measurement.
{"material": "amorphous SiO₂/largely crystalline HfO₂ with an oxide layer of 50% B and 50% Y", "family": "dipole layers between amorphous silica and largely crystalline hafnia", "design": {"dopant": "B", "codopant": "Y", "share": 50}, "added_cations_1e14_per_cm2": {"B": 3.63, "Y": 3.63}, "method": "Learned potentials made this structure. NEP89 quenched the two films, and PET-MAD relaxed them, and then, with every mass set to 25 u, melted the middle of the stack at 5000 K, held it at 3200 K for 4.5 ps, cooled it to 1400 K in 9 ps and then to 100 K, and relaxed it. r²SCAN at 500 eV (PAW, Γ point, dipole correction) then relaxed it for up to 12 steps, towards 0.12 eV/Å. Atoms tagged 0 stayed where the potentials put them, and those tagged 2 moved as one body. The undoped stacks' and crystalline oxides' values were calculated beforehand in the DFT code, with the same PAW files. A threshold shift is the vacuum step of a blank, which is the same stack with a layer of HfO₂, less this stack's.", "check_against_measurements": "This method missed its check: for six elements, differences between mean shifts were 0.32 V off, where 0.25 was allowed and predicting no change gives 0.44. That supports a large change's direction, and not its size. The other quantities are unchecked. No measured shift was compared for B. Measured with Y alone, in other stacks: −0.14 V for 0.1 nm of its oxide, and −0.22 V for 0.7 nm (Zheng et al., IEEE Transactions on Electron Devices, 2022).", "limits": "There is no silicon channel, gate metal or fixed charge, and the layer was put at the interface by hand. The potentials have no explicit long-range electrostatics. PET-MAD's energies favour large dipoles more than r²SCAN's do, so it probably exaggerates differences between layers. The slab's free faces can set its gap. The melt's height is fixed by an assumed volume for each oxide, which the added thickness mostly repeats.", "note": "This is one small glass. Its step scatters from glass to glass by 0.6 to 1.2 V, depending on the layer, so only the mean of many is a prediction. A state's shares are as the DFT code divides it among the atoms, and another division would give other shares.", "zero_of_the_shifts": "The blank only adds HfO₂ to HfO₂, which should shift nothing, yet its vacuum step lies 0.26 ± 0.05 V from that of the stack with no layer, for an unknown cause. So the zero of these shifts is unsure by about that much, and those from the blank were mostly more negative than the measured ones. This layer's mean shift is negative from the blank and positive from the stack with no layer, so the calculation doesn't show which way it moves a threshold.", "threshold_shift_of_all_cells_V": {"mean": -0.194, "standard_error": 0.08, "cells": 128, "mean_from_the_stack_with_no_layer": 0.071}, "r2SCAN": {"vacuum_step_hafnia_less_silica_eV": -2.176, "slab_gap_eV": 3.896, "highest_filled_state_shares": {"Si": 0.03, "O": 0.93, "Hf": 0.0, "Y": 0.03, "B": 0.0}, "lowest_empty_state_shares": {"Si": 0.0, "O": 0.39, "Hf": 0.61, "Y": 0.0, "B": 0.0}, "threshold_shift_V": 0.392, "largest_force_left_eV_per_angstrom": 0.12, "dopants": {"B": {"effective_coordination_number": 2.97, "oxygen_bond_angstrom": 1.365, "share_of_its_oxygens_on_Si": 0.25, "share_of_its_oxygens_on_Hf": 0.5}, "Y": {"effective_coordination_number": 5.48, "oxygen_bond_angstrom": 2.282, "share_of_its_oxygens_on_Si": 0.42, "share_of_its_oxygens_on_Hf": 0.63}}, "Si_O_Si_bridges": 40, "oxygens_on_one_Si": 16, "O_O_bonds": 0}, "structure_from_the_learned_potentials": {"cell_angstrom": [10.5, 10.5, 29.0], "elements": "Si Si Si O O Si O Si O O O O O Si O Si O Si O O O Si O O Si O O O O O Si Si Si O Si Si O Si O O O O Si O Si O O O O O Si Si O O O Si Si O O O Si O O Si O O O O O O O O O O Hf O Hf Hf Hf O O Hf O O O O O O Hf Hf O Hf Hf O O Hf Hf O O Hf Hf Hf O O O Hf O Hf O Hf Hf O O O O O Hf O O Hf O O O O O O O O O O Hf O O O O O Hf O O Hf O O O Hf O O O O O Y O B Y Y O Y O O O B O B O B", "tags": "01111111100001010101110111110010001100111110011111000000000100001001011121112222112112211221212212122121211122121112112211112121121122212122222111111111111111111111", "positions_angstrom": [[6.223, 4.49, 6.56], [6.338, 4.623, 9.577], [8.292, 2.593, 10.798], [5.434, 2.291, 12.858], [8.4, 10.257, 13.095], [1.252, 5.733, 10.916], [0.915, 4.901, 9.561], [9.96, 10.02, 12.916], [0.028, 9.582, 11.422], [4.187, 0.811, 5.909], [7.568, 8.087, 6.011], [6.368, 3.982, 8.088], [7.666, 4.291, 5.812], [4.376, 5.687, 11.155], [9.73, 7.758, 7.492], [3.489, 0.113, 11.6], [4.166, 2.169, 8.103], [6.327, 2.007, 16.662], [9.373, 4.705, 7.746], [8.75, 4.671, 16.272], [2.396, 1.257, 11.918], [1.577, 1.756, 13.215], [4.89, 8.663, 6.364], [1.238, 7.3, 15.883], [0.869, 8.823, 15.33], [7.022, 6.079, 10.035], [6.679, 9.084, 10.529], [8.573, 2.749, 12.384], [3.679, 10.112, 8.203], [10.27, 10.38, 7.22], [7.278, 10.288, 9.527], [9.988, 9.17, 8.233], [6.169, 7.696, 6.82], [6.127, 0.39, 8.385], [6.263, 7.57, 10.013], [5.335, 3.789, 13.407], [9.416, 6.224, 5.462], [9.2, 7.764, 5.957], [9.528, 3.126, 9.886], [0.293, 5.294, 12.175], [2.426, 1.506, 14.565], [0.208, 0.914, 13.334], [1.185, 8.871, 10.499], [8.571, 9.499, 8.91], [10.389, 3.931, 8.759], [4.869, 7.22, 10.804], [7.842, 1.06, 10.381], [7.007, 3.52, 10.504], [0.979, 7.287, 10.691], [4.578, 9.442, 16.397], [9.216, 4.729, 6.116], [3.746, 9.859, 6.583], [6.428, 7.874, 8.443], [5.076, 3.48, 5.954], [2.205, 9.547, 6.042], [0.645, 10.102, 5.886], [0.906, 2.618, 6.217], [0.977, 9.071, 8.854], [0.717, 1.18, 5.414], [2.79, 5.58, 11.403], [3.995, 2.358, 6.483], [5.842, 6.102, 6.522], [2.51, 2.918, 6.091], [4.596, 0.791, 8.866], [4.466, 0.728, 10.458], [0.59, 2.769, 7.837], [10.373, 3.712, 5.54], [2.651, 9.355, 10.972], [10.183, 8.895, 5.191], [7.734, 1.434, 16.154], [4.267, 10.212, 12.974], [4.745, 4.799, 9.852], [9.742, 4.666, 21.987], [4.474, 6.049, 20.113], [8.09, 4.994, 18.094], [5.256, 5.077, 12.375], [0.992, 0.531, 22.28], [6.241, 8.439, 23.376], [2.737, 3.193, 23.379], [6.241, 9.913, 21.987], [4.583, 0.789, 20.157], [9.712, 2.322, 19.712], [6.241, 1.941, 21.794], [0.993, 5.823, 19.989], [6.553, 9.067, 18.706], [4.489, 1.896, 23.752], [0.991, 1.901, 23.752], [4.523, 3.266, 19.631], [6.241, 2.237, 19.728], [9.741, 3.195, 23.379], [2.742, 9.916, 21.993], [9.848, 7.35, 19.642], [6.238, 3.192, 23.378], [7.94, 7.199, 14.717], [0.991, 7.149, 23.752], [9.744, 8.444, 23.381], [4.463, 10.053, 18.48], [2.742, 1.943, 21.793], [9.8, 1.086, 18.156], [4.491, 0.529, 22.278], [4.489, 5.778, 22.272], [8.072, 10.364, 17.987], [6.244, 7.19, 21.79], [3.163, 6.573, 17.885], [7.987, 1.896, 23.75], [0.914, 10.101, 18.482], [6.321, 6.042, 18.087], [2.694, 2.29, 19.735], [7.992, 7.146, 23.746], [0.99, 5.782, 22.276], [6.13, 7.309, 19.654], [0.987, 4.343, 23.805], [7.913, 3.451, 19.526], [10.274, 4.086, 18.569], [9.382, 9.137, 18.863], [4.49, 4.337, 23.8], [3.294, 7.796, 16.278], [0.939, 3.349, 20.414], [9.747, 1.945, 21.795], [2.742, 8.442, 23.379], [10.466, 8.865, 14.0], [6.717, 3.899, 14.296], [8.011, 6.355, 20.076], [7.937, 0.891, 20.026], [7.989, 4.339, 23.801], [5.194, 1.605, 15.599], [9.744, 9.916, 21.992], [1.054, 8.478, 19.846], [2.441, 9.223, 14.974], [6.24, 4.663, 21.987], [2.789, 7.419, 19.651], [2.209, 4.072, 18.677], [4.492, 7.144, 23.745], [2.74, 7.193, 21.792], [9.752, 7.195, 21.793], [4.418, 8.573, 19.868], [7.99, 5.778, 22.274], [0.958, 0.846, 20.152], [2.738, 4.665, 21.99], [7.991, 0.528, 22.279], [4.493, 9.586, 23.804], [7.99, 9.588, 23.804], [0.993, 9.591, 23.809], [3.883, 0.26, 14.827], [4.032, 4.049, 14.341], [4.132, 6.286, 15.279], [6.233, 3.429, 17.447], [2.754, 0.927, 18.249], [0.111, 4.698, 14.429], [0.576, 5.176, 16.582], [1.325, 3.313, 12.917], [7.958, 8.204, 15.47], [8.427, 5.104, 14.202], [4.318, 4.749, 18.013], [2.686, 8.951, 18.069], [7.336, 1.549, 13.71], [2.704, 4.614, 16.157], [9.582, 6.452, 17.923], [6.091, 0.999, 18.02], [0.991, 4.388, 19.417], [0.39, 9.728, 16.556], [0.613, 4.414, 13.198], [7.955, 9.172, 16.269], [3.592, 4.998, 15.202]]}, "structure_after_r2SCAN": {"cell_angstrom": [10.5, 10.5, 29.0], "elements": "Si Si Si O O Si O Si O O O O O Si O Si O Si O O O Si O O Si O O O O O Si Si Si O Si Si O Si O O O O Si O Si O O O O O Si Si O O O Si Si O O O Si O O Si O O O O O O O O O O Hf O Hf Hf Hf O O Hf O O O O O O Hf Hf O Hf Hf O O Hf Hf O O Hf Hf Hf O O O Hf O Hf O Hf Hf O O O O O Hf O O Hf O O O O O O O O O O Hf O O O O O Hf O O Hf O O O Hf O O O O O Y O B Y Y O Y O O O B O B O B", "tags": "01111111100001010101110111110010001100111110011111000000000100001001011121112222112112211221212212122121211122121112112211112121121122212122222111111111111111111111", "positions_angstrom": [[6.223, 4.49, 6.56], [6.354, 4.661, 9.555], [8.28, 2.609, 10.787], [5.352, 2.228, 12.463], [8.24, 10.108, 12.875], [1.269, 5.689, 10.878], [0.964, 4.878, 9.508], [9.802, 9.878, 12.759], [-0.029, 9.543, 11.298], [4.187, 0.811, 5.909], [7.568, 8.087, 6.011], [6.368, 3.982, 8.088], [7.666, 4.291, 5.812], [4.391, 5.706, 11.144], [9.73, 7.758, 7.492], [3.448, -0.02, 11.532], [4.166, 2.169, 8.103], [6.127, 1.703, 16.388], [9.373, 4.705, 7.746], [8.543, 4.281, 16.037], [2.293, 1.035, 11.896], [1.428, 1.558, 13.151], [4.89, 8.663, 6.364], [1.017, 7.005, 15.601], [0.647, 8.527, 15.054], [7.048, 6.107, 10.021], [6.68, 9.105, 10.52], [8.456, 2.74, 12.405], [3.679, 10.112, 8.203], [10.27, 10.38, 7.22], [7.28, 10.296, 9.51], [9.988, 9.17, 8.233], [6.169, 7.696, 6.82], [6.127, 0.39, 8.385], [6.278, 7.59, 10.012], [5.184, 3.626, 13.199], [9.416, 6.224, 5.462], [9.2, 7.764, 5.957], [9.546, 3.142, 9.92], [0.31, 5.174, 12.092], [2.239, 1.29, 14.522], [0.047, 0.735, 13.279], [1.158, 8.797, 10.464], [8.571, 9.499, 8.91], [10.389, 3.931, 8.759], [4.904, 7.236, 10.833], [7.819, 1.082, 10.377], [7.034, 3.577, 10.491], [0.906, 7.225, 10.67], [4.347, 9.124, 16.159], [9.216, 4.729, 6.116], [3.746, 9.859, 6.583], [6.428, 7.874, 8.443], [5.076, 3.48, 5.954], [2.205, 9.547, 6.042], [0.645, 10.102, 5.886], [0.906, 2.618, 6.217], [0.977, 9.071, 8.854], [0.717, 1.18, 5.414], [2.805, 5.599, 11.382], [3.995, 2.358, 6.483], [5.842, 6.102, 6.522], [2.51, 2.918, 6.091], [4.596, 0.791, 8.866], [4.419, 0.667, 10.442], [0.59, 2.769, 7.837], [10.373, 3.712, 5.54], [2.648, 9.195, 10.937], [10.183, 8.895, 5.191], [7.544, 1.088, 15.952], [4.265, 10.07, 12.887], [4.763, 4.844, 9.826], [9.478, 4.374, 21.678], [4.215, 5.738, 19.801], [7.854, 4.681, 17.806], [5.267, 5.05, 12.352], [0.729, 0.239, 21.972], [5.978, 8.147, 23.068], [2.474, 2.9, 23.071], [5.978, 9.621, 21.679], [4.317, 0.491, 19.864], [9.448, 2.021, 19.418], [5.978, 1.648, 21.486], [0.738, 5.516, 19.696], [6.296, 8.758, 18.412], [4.226, 1.604, 23.444], [0.728, 1.609, 23.444], [4.253, 2.958, 19.318], [5.984, 1.937, 19.411], [9.478, 2.902, 23.071], [2.479, 9.624, 21.685], [9.584, 7.058, 19.333], [5.975, 2.899, 23.07], [7.786, 6.813, 14.43], [0.728, 6.857, 23.444], [9.481, 8.151, 23.073], [4.224, 9.728, 18.224], [2.478, 1.651, 21.485], [9.564, 0.779, 17.88], [4.228, 0.237, 21.97], [4.226, 5.485, 21.964], [7.828, 10.052, 17.655], [5.981, 6.897, 21.482], [2.859, 6.243, 17.584], [7.724, 1.604, 23.442], [0.669, 9.798, 18.195], [6.067, 5.736, 17.784], [2.43, 1.991, 19.426], [7.729, 6.854, 23.437], [0.727, 5.49, 21.968], [5.879, 6.996, 19.345], [0.724, 4.051, 23.497], [7.652, 3.153, 19.258], [9.99, 3.794, 18.33], [9.129, 8.831, 18.554], [4.226, 4.045, 23.492], [3.049, 7.48, 16.0], [0.688, 3.048, 20.147], [9.484, 1.653, 21.487], [2.479, 8.149, 23.071], [10.228, 8.616, 13.749], [6.441, 3.594, 14.256], [7.754, 6.059, 19.78], [7.67, 0.591, 19.715], [7.726, 4.046, 23.493], [5.077, 1.308, 15.241], [9.48, 9.624, 21.684], [0.795, 8.171, 19.55], [2.216, 8.934, 14.69], [5.977, 4.371, 21.679], [2.525, 7.11, 19.349], [1.914, 3.763, 18.362], [4.229, 6.852, 23.437], [2.477, 6.9, 21.484], [9.489, 6.903, 21.485], [4.167, 8.252, 19.597], [7.727, 5.486, 21.966], [0.714, 0.548, 19.855], [2.475, 4.373, 21.682], [7.728, 0.235, 21.971], [4.23, 9.294, 23.496], [7.727, 9.296, 23.496], [0.73, 9.299, 23.501], [3.657, -0.02, 14.692], [3.77, 3.784, 13.98], [3.886, 5.973, 15.015], [6.001, 3.102, 17.199], [2.511, 0.621, 17.943], [-0.061, 4.423, 14.262], [0.376, 4.846, 16.37], [1.199, 3.098, 12.753], [7.78, 7.813, 15.185], [8.232, 4.673, 13.938], [4.073, 4.45, 17.711], [2.447, 8.638, 17.799], [7.048, 1.296, 13.457], [2.506, 4.26, 15.876], [9.34, 6.158, 17.62], [5.813, 0.681, 17.714], [0.724, 4.084, 19.151], [0.161, 9.426, 16.28], [0.518, 4.212, 13.053], [7.734, 8.791, 15.976], [3.356, 4.683, 14.908]]}, "run_times": ["melt and quench of 2 cells with the learned potential PET-MAD, 64 runs (164 atoms): 2,114 to 5,485 s each on 4 vCPUs (AMD EPYC, Intel Xeon).", "r²SCAN relaxation, 128 runs (164 atoms): 118 to 1,173 s each on 16 vCPUs (AMD EPYC, Intel Xeon).", "HSE06 single point, 4 runs (164 atoms): 602 to 1,145 s each on 16 vCPUs (Intel Xeon)."]}